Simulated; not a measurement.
{"formula": "Y6SbSe5", "space_group": "C2/m", "property": "Bader charges", "method": {"name": "r²SCAN+rVV10, with Bader's analysis of the density", "program": "our DFT code", "known_error": "In our tests on over 100 crystals, our DFT code's and VASP's mean charges of an element differed by 0.01 e in the median, and by about 0.3 e at most, in perchlorates, where our DFT code's match a calculation with all the electrons."}, "notes": ["Sites are numbered by element in the order of the structure's list, and are given only where an element's atoms differ by 0.05 e or more.", "A Bader charge is not an oxidation state: in a salt it's usually smaller, and in an alloy it also counts how the atoms share the space.", "Our own script averages the atoms' charges, and gives any maximum of the density on a bond between two like atoms of a non-metal or metalloid to those atoms.", "Electrons between the atoms, as in an electride, count as an atom's unless the density has a maximum there.", "The values leave out spin–orbit coupling."], "values": {"mean_charges_e": {"Y": 1.69, "Sb": -1.87, "Se": -1.66}, "charges_of_unlike_sites_e": {"Se1": -1.7, "Se2": -1.6, "Se3": -1.7}, "mean_basin_volumes_Å3": {"Y": 16.2, "Sb": 39.1, "Se": 31.8}}, "structure": {"cell": {"a": 7.124, "b": 12.336, "c": 7.135, "beta": 109.5}, "sites": [["Y", "4i", 0.2551, 0, 0.7417], ["Y", "8j", 0.2424, 0.3297, 0.7381], ["Sb", "2a", 0, 0, 0], ["Se", "2d", 0, 0.5, 0.5], ["Se", "4g", 0, 0.3324, 0], ["Se", "4h", 0, 0.1631, 0.5]], "relaxed_in": "r²SCAN+rVV10", "starting_structure": "a calculated one from the Alexandria database"}, "ground_state": {"method": "r²SCAN+rVV10", "program": "our DFT code", "energy_above_hull_meV_per_atom": 5, "magnetic_order": "none"}, "run_times": {"this_property": ["Our DFT code, r²SCAN+rVV10 single point with Bader charges (12 atoms, 288 k-points): 24 s on 16 vCPUs (AMD EPYC)."]}}